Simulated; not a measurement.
{"formula": "Ba2Eu(AsO4)2", "space_group": "R-3m", "property": "magnetic ground state among collinear orders", "method": {"name": "r²SCAN", "program": "dft", "known_error": "On compounds whose moments are Eu's in our tests, it told rightly whether a magnet has a net moment or is an antiferromagnet in 40 of 65, gave a net moment to 25 of the 51 antiferromagnets, and gave moments to all 6 that have no magnetic order. Its competing phases and elements may have used any of our builds. Put on one zero, their energies agreed within 0.13 meV per atom in nine of ten, but about one magnetic run in fifty ended in another state."}, "notes": ["The moments are spins alone, and a site's is that within a sphere whose radius is about 0.4 of its atom's shortest bond.", "r²SCAN can make the volume of a compound of divalent Eu 5% too small.", "r²SCAN puts europium's filled 4f states too high, so the real gap may be much wider than r²SCAN's."], "caution": "Some of these results are doubtful; see the notes after them.", "values": {"magnetic_order": "ferromagnetic", "kind_of_order_is_decided_in_this_method": false, "net_moment_μB_per_formula_unit": 7.0, "magnetisation_T": 0.41, "site_moments_μB": {"Eu": 6.84}, "list_of_orders": [{"order": "parallel spins", "energy_meV_per_magnetic_atom": 0}, {"order": "spins opposed in none of the Eu–Eu pairs at 5.72 Å and all at 7.74 Å", "energy_meV_per_magnetic_atom": 0.1}, {"order": "spins opposed in 2/3 of the Eu–Eu pairs at 5.72 Å and 1/3 at 7.74 Å", "energy_meV_per_magnetic_atom": 0.3}, {"order": "spins opposed in 2/3 of the Eu–Eu pairs at 5.72 Å and 2/3 at 7.74 Å", "energy_meV_per_magnetic_atom": 0.4}]}, "structure": {"cell": {"a": 5.724, "c": 21.011}, "sites": [["Ba", "6c", 0, 0, 0.2046], ["Eu", "3a", 0, 0, 0], ["As", "6c", 0, 0, 0.4036], ["O", "6c", 0, 0, 0.3239], ["O", "18h", 0.1617, 0.8383, 0.5696]], "relaxed_in": "r²SCAN", "starting_structure": "a calculated one from the Open Quantum Materials Database"}, "ground_state": {"method": "r²SCAN", "program": "dft", "energy_above_hull_meV_per_atom": 42}, "notes_on_the_results": {"notes": ["By their coarse meshes of k-points, the list's energies can be several meV off.", "The lowest orders that were compared lie within 1 meV per magnetic atom of each other, so in this method the crystal would order only below about 10 K, if at all, unless other pairs of spins couple more strongly.", "The magnetic order is undecided, since the lowest states are too close to rank with confidence. One of them has opposed spins and no net moment, and the values are for another.", "This is the lowest state found from four collinear starts. The list's distances and energies, per Eu, are from rougher runs with fewer k-points, on the structure relaxed from parallel spins. With the full k-points, and relaxed only where that promised a gain, the best other state lies 0.1 meV per Eu higher. The gap depends on the order: in r²SCAN and on the same k-points, another state, with opposed spins and no net moment, has a gap that is 0.06 eV wider."]}}